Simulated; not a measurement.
{"formula": "AcPaNi2Si2", "space_group": "P-3m1", "property": "relaxed structure and formation energy", "method": {"name": "r²SCAN", "program": "dft", "known_error": "On compounds of Pa to Cm in our tests, with or without rVV10, it missed over 50 measured formation enthalpies by 0.07 to 0.08 eV per atom and 147 volumes by 2.2% on average."}, "notes": ["A learned potential took the relaxation's first steps, and DFT finished it. No distortion of lower symmetry was looked for, except any that an order of spins or orbitals brings, so the crystal may be unstable against one.", "The values with spin–orbit coupling rest on a further run, with no atom moved. All the others leave it out. With Pa to Cm we haven't tested the coupling's effect on the formation energy against measurement, and it can differ much between functionals and between programs.", "The hull is built from a list of measured and predicted phases of these elements, in the same method. Most of those were relaxed by a learned potential and then loosely by DFT, which in a few left the potential's cell as it was.", "In our tests the cohesive energies of 22 transition metals missed by 0.4 eV per atom on average, and a compound carries its elements' errors in proportion.", "In our tests the cohesive energies of Th to Cm missed by up to 1 eV per atom.", "The states at the Fermi level are averaged over about 0.1 eV.", "Our list of phases has no other structure of this formula, so none was compared.", "Few compounds of Pa have been made, so a missing competing phase is likelier than usual.", "Actinium and protactinium have no stable isotopes, so this crystal is radioactive.", "DFT can miss strong correlation in the 5f bands of protactinium, so the real states at the Fermi level may be quite different."], "structure": {"cell": {"a": 4.127, "c": 8.051}, "sites": [["Ac", "1a", 0, 0, 0], ["Pa", "1b", 0, 0, 0.5], ["Ni", "2d", "1/3", "2/3", 0.2911], ["Si", "2d", "1/3", "2/3", 0.7201]], "relaxed_in": "r²SCAN", "before_relaxation": {"source": "a calculated one from the Alexandria database", "space_group": "P-3m1", "cell": {"a": 4.16, "c": 7.976}, "sites": [["Ac", "1a", 0, 0, 0], ["Pa", "1b", 0, 0, 0.5], ["Ni", "2d", "1/3", "2/3", 0.2898], ["Si", "2d", "1/3", "2/3", 0.7182]]}}, "values": {"formation_energy_eV_per_atom": -0.704, "energy_above_hull_meV_per_atom": 8, "cohesive_energy_eV_per_atom": 5.46, "band_gap_eV": 0.0, "states_at_fermi_level_per_eV_per_atom": 0.31, "unenhanced_sommerfeld_coefficient_mJ_per_K2_per_mol_of_atoms": 0.73, "density_g_per_cm3": 8.83, "volume_Å3_per_atom": 19.8, "magnetic_order": "none", "formation_energy_with_spin_orbit_eV_per_atom": -0.724, "band_gap_with_spin_orbit_eV": 0.0, "states_at_fermi_level_with_spin_orbit_per_eV_per_atom": 0.32, "dimensions_of_bonding": 3, "is_polar": false, "nearest_neighbours_Å": {"Ni–Si": 2.38, "Pa–Ni": 2.92, "Ac–Si": 3.28}, "neighbours": {"Ac": "6 Si at 3.28 Å, 6 Ni at 3.34 Å, 2 Pa at 4.03 Å and 6 Ac at 4.13 Å", "Pa": "6 Ni at 2.92 Å, 6 Si at 2.97 Å and 2 Ac at 4.03 Å", "Ni": "3 Si at 2.38 Å, 3 Pa at 2.92 Å and 3 Ac at 3.34 Å", "Si": "3 Ni at 2.38 Å, 3 Pa at 2.97 Å and 3 Ac at 3.28 Å"}, "lowest_mixture_of_other_formulas": [{"formula": "AcNiSi", "space_group": "Cmce", "share_of_atoms": 0.5, "formation_energy_eV_per_atom": -0.705, "structure_is_from": "our own calculations"}, {"formula": "PaNiSi", "space_group": "I4_1md", "share_of_atoms": 0.5, "formation_energy_eV_per_atom": -0.719, "structure_is_by_analogy": true}], "energy_above_that_mixture_meV_per_atom": 8}, "notes_on_the_results": {"notes": ["The formation energy is relative to fcc Ac, tetragonal Pa, ferromagnetic fcc Ni and diamond Si.", "No lower state came from starting with parallel or opposed spins."]}, "run_times": {"relaxation_and_ground_state": ["The learned potential PET-OMat, first guess at the structure, which DFT may not use (6 atoms): 8 s on 4 vCPUs (Intel Xeon).", "r²SCAN single point, 10 runs: from 22 s (6 atoms, 375 k-points, light settings) to 3.1 min (12 atoms, 225 k-points, spin-polarised, light settings) on 4 vCPUs (Intel Xeon), summing to 9.0 min.", "r²SCAN single point, 2 runs (12 atoms, spin-polarised, light settings): 73 s (288 k-points) and 77 s (250 k-points) on 16 vCPUs (Intel Xeon).", "r²SCAN relaxation (6 atoms, 405 k-points, 7 steps): 2.6 min on 4 vCPUs (Intel Xeon).", "r²SCAN single point with band energies (6 atoms, 450 k-points, bands at 212 k-points): 53 s on 4 vCPUs (Intel Xeon).", "r²SCAN single point with density of states (6 atoms, 196 k-points, 1,568-point k-mesh for the density of states): 30 s on 4 vCPUs (Intel Xeon).", "r²SCAN+SOC single point with density of states (6 atoms, 196 k-points, 1,568-point k-mesh for the density of states): 25 s on 16 vCPUs (AMD EPYC).", "Together these used 99 vCPU-minutes."]}}